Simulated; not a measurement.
{"formula": "CaB12H12", "space_group": "C2/c", "property": "band gap", "method": {"name": "HSE06, without phonons or spin–orbit coupling, but for the values that name the coupling", "program": "dft"}, "notes": ["HSE06's band edges were sought on its k-mesh, at points where the ground state's bands lie at or near their edges, and where its own levels pointed to a narrower gap. So a place that symmetry doesn't fix is usually taken from those bands, and is only rough.", "Coordinates of k are in the reciprocal axes of the conventional cell."], "structure": {"cell": {"a": 6.923, "b": 12.484, "c": 10.692, "beta": 90.61}, "sites": [["Ca", "4e", 0, 0.1703, 0.25], ["B", "8f", 0.0371, 0.163, 0.9066], ["B", "8f", 0.083, 0.0486, 0.8133], ["B", "8f", 0.0837, 0.2783, 0.8137], ["B", "8f", 0.1558, 0.2337, 0.6639], ["B", "8f", 0.1586, 0.0917, 0.6622], ["B", "8f", 0.2306, 0.163, 0.7995], ["H", "8f", 0.0679, 0.1628, 0.0167], ["H", "8f", 0.1055, 0.3378, 0.1625], ["H", "8f", 0.1448, 0.3599, 0.8573], ["H", "8f", 0.1481, 0.0309, 0.3612], ["H", "8f", 0.2297, 0.4575, 0.3987], ["H", "8f", 0.2347, 0.2155, 0.3988]], "relaxed_in": "r²SCAN", "starting_structure": "a calculated one from the Materials Project"}, "values": {"band_gap_eV": 6.38, "gap_type": "indirect, but nearly direct", "valence_top_at": "near k = (0.17, 0, −0.06)", "conduction_bottom_at": "Γ", "least_direct_gap_eV": 6.39, "least_direct_gap_at": "Γ", "band_gap_with_spin_orbit_eV": 6.38}, "ground_state": {"method": "r²SCAN", "program": "dft", "energy_above_hull_meV_per_atom": 0, "band_gap_eV": 5.53, "magnetic_order": "none"}, "notes_on_the_results": {"notes": ["At their nearest, the two edges' k-points lie 0.16 Å⁻¹ apart.", "Spin–orbit coupling doesn't change the gap in r²SCAN on this structure, and so is taken not to change HSE06's."], "on_the_method": {"known_error": "In our tests on 19 crystals other than halides to which it gave over 6 eV, HSE06 missed the measured gap, mostly an edge of absorption, by 0.65 eV on average, and was usually too narrow."}}, "run_times": {"this_property": ["HSE06 single point with band energies (50 atoms, 18 k-points, bands at 5 k-points): 31 s on 16 vCPUs (AMD EPYC).", "r²SCAN+SOC single point with band energies (50 atoms, 24 k-points, with a search for the band edges over many further k-points): 28 s on 16 vCPUs (AMD EPYC).", "Together these used 16 vCPU-minutes.", "Of these, the runs added for a study of the band edges with spin–orbit coupling (methods run: r²SCAN+SOC) used 7.5 vCPU-minutes.", "A calculation may also rest on runs that weren't added for it."]}}